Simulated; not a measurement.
{"material": "amorphous Al₄₇P₂₈Si₂₅ oxide", "family": "silicate glasses and oxynitrides", "design": {"base": "Al", "second": "P", "second_percent": 28, "third": "Si", "third_percent": 25, "fourth": null, "fourth_percent": 0, "nitrogen": 0}, "nominal_atomic_percent": {"Al": 16.18, "O": 65.58, "P": 9.64, "Si": 8.61}, "method": "One cell of this glass, which learned potentials quenched from the melt and DFT then relaxed. One cell's values scatter about the glass's. Springs kept the hot anions from pairing. So fast a quench leaves more disorder than a real glass has, and the composition may really crystallise or unmix. VASP then calculated the cells in r²SCAN+rVV10 at one k-point, without spin. A cell counts as relaxed if no force is over 0.15 eV/Å. A learned potential proposes how the ions follow a strain or a field, and directions in which it slides are pinned. That can leave one cell's modulus a fifth too high. The moduli are Voigt's averages, an upper bound. Neighbours are counted within 1.32 times the cation's usual distance to its three nearest anions, and their means are over the cations. The mean bond length averages each kind of bond's median. The formation energy is from the elements' crystals and molecules, whose runs had their own cutoff and k-meshes, with no correction. The electrons' responses are plain r²SCAN's. The spectrum is of independent electrons on a finer mesh, with the empty bands raised by HSE06's shift. Tauc's line is fitted where α is 30,000 to 200,000 per cm, and no gap is given where it ends well below the cells' lowest transitions. The index is at 633 nm, from ε∞ in a finite field, with that spectrum's dispersion.", "check_against_measurements": {"summary": "Against measurements on dense films and bulk glasses of oxides and oxynitrides, this method's mean error, and its root-mean-square error in a change, were: density 1% low and 5% (45 cases); Young's modulus 18% low and 21% (29 cases); index 1% high and 3% (34 cases); dielectric constant κ 3% low and 37% (76 cases); Tauc gap 13% low and 23% (31 cases, and 1 with no value). Over amorphous materials of all sorts, they were 1% high and 2% for 50 bond lengths, and 1% high and 13% for 53 coordination numbers. No formation energy or thermal conductivity was compared.", "properties": {"density": {"bar": "met", "least_change_taken_as_resolved": "12%"}, "Young's modulus": {"bar": "missed, with an error in a change of 21% (23% among films), against a bar of 11% and 64% for predicting no change", "least_change_taken_as_resolved": "26%"}, "refractive index": {"bar": "missed, with an error in a change of 4.1% among films, against a bar of 3.5% and 19% for predicting no change", "least_change_taken_as_resolved": "7%"}, "dielectric constant κ": {"bar": "missed, with an error in a change of 37% (45% among films), against a bar of 15% and 90% for predicting no change", "least_change_taken_as_resolved": "57%"}, "Tauc gap": {"bar": "missed, with an error in a change of 23%, against a bar of 9% and 39% for predicting no change", "least_change_taken_as_resolved": "26%"}, "mean bond length": {"bar": "missed, with an error in a change of 2.7% among films, against a bar of 2% and 22% for predicting no change", "least_change_taken_as_resolved": "4%"}, "mean coordination number": {"bar": "missed, with an error in a change of 13% (15% among films), against a bar of 10% and 69% for predicting no change", "least_change_taken_as_resolved": "17%"}}}, "atoms_in_the_cell": {"Al": 16, "O": 67, "P": 10, "Si": 9}, "density_g_per_cm3": 2.405, "youngs_modulus_gpa": 67.402, "mean_coordination": 4.143, "mean_bond_length_angstrom": 1.665, "formation_energy_ev_per_atom": -2.908, "static_dielectric_constant": 4.782, "refractive_index": 1.502, "tauc_gap_ev": 7.031, "bulk_modulus_gpa": 32.989, "shear_modulus_gpa": 29.066, "electronic_dielectric_constant": 2.229, "hse06_gap_between_levels_at_gamma_ev": 6.043, "failures": [], "structure_from_the_learned_potential": {"cubic_cell_side_angstrom": 11.251, "positions_angstrom": {"Al": [[11.02, 9.179, 0.532], [4.465, 9.975, 1.336], [6.568, 5.368, 3.641], [6.876, 8.5, 8.293], [2.324, 9.497, 5.814], [2.086, 8.31, 9.593], [7.471, 9.683, 5.344], [7.754, 1.536, 9.879], [8.546, 7.979, 11.058], [1.065, 5.194, 9.624], [4.571, 1.692, 8.401], [7.411, 1.96, 1.482], [3.456, 4.017, 6.565], [6.841, 6.835, 6.301], [8.954, 4.474, 9.684], [6.559, 6.123, 9.628]], "O": [[8.923, 2.8, 9.832], [4.096, 0.41, 1.755], [10.219, 7.443, 0.406], [9.116, 1.596, 1.928], [0.9, 5.863, 1.45], [6.837, 8.573, 6.488], [4.287, 0.325, 9.431], [4.016, 10.004, 5.722], [5.699, 9.73, 8.658], [8.586, 9.115, 8.168], [1.528, 10.663, 6.751], [5.088, 4.606, 2.927], [8.56, 0.158, 9.133], [0.892, 1.323, 8.445], [5.986, 6.078, 5.072], [7.767, 4.174, 4.087], [2.24, 7.25, 3.233], [2.208, 2.755, 6.793], [5.816, 9.642, 2.289], [6.099, 1.668, 2.752], [9.618, 5.145, 1.67], [0.569, 8.724, 2.111], [7.564, 8.657, 3.959], [10.771, 0.976, 6.275], [7.327, 3.391, 6.575], [10.841, 5.134, 10.587], [6.238, 6.769, 7.984], [3.015, 9.176, 1.902], [8.131, 5.661, 10.903], [1.846, 9.533, 4.114], [4.59, 9.646, 10.907], [7.141, 4.564, 8.919], [8.028, 8.564, 1.288], [3.344, 7.353, 10.36], [7.224, 7.768, 9.949], [7.003, 1.08, 0.087], [8.637, 6.431, 6.319], [9.706, 5.289, 8.277], [1.015, 9.078, 10.623], [4.867, 3.621, 7.586], [4.261, 0.757, 4.263], [1.292, 6.777, 8.707], [2.564, 4.667, 3.14], [7.178, 6.081, 2.175], [8.905, 10.57, 5.656], [0.923, 3.763, 8.678], [3.957, 3.654, 4.945], [10.361, 10.708, 1.288], [6.275, 11.025, 5.327], [1.892, 7.959, 6.434], [3.054, 2.452, 9.059], [9.721, 4.213, 5.966], [3.704, 2.556, 2.728], [8.793, 1.938, 4.954], [6.356, 2.055, 8.722], [10.345, 0.283, 3.665], [2.553, 5.45, 6.803], [3.549, 6.085, 1.212], [3.217, 9.402, 8.799], [4.57, 1.003, 6.728], [8.193, 10.743, 2.641], [10.711, 10.413, 8.363], [9.556, 9.416, 10.385], [2.618, 4.99, 10.452], [11.182, 6.149, 6.49], [7.404, 3.646, 1.188], [5.104, 5.614, 10.556]], "P": [[4.824, 0.024, 5.6], [1.892, 8.757, 2.822], [9.772, 5.542, 6.775], [9.324, 10.122, 9.006], [3.682, 5.999, 10.9], [3.89, 3.929, 3.479], [4.656, 1.278, 2.835], [4.451, 10.075, 9.449], [9.537, 0.191, 2.323], [1.775, 2.572, 8.25]], "Si": [[2.278, 5.992, 2.225], [6.47, 3.492, 7.909], [8.018, 5.09, 1.262], [8.369, 3.43, 5.331], [7.352, 9.279, 2.51], [10.684, 5.917, 0.768], [9.668, 0.602, 5.16], [0.335, 0.18, 7.405], [1.458, 6.578, 7.031]]}}, "structure_relaxed_by_dft": {"cubic_cell_side_angstrom": 11.258, "positions_angstrom": {"Al": [[11.039, 9.197, 0.528], [4.463, 9.978, 1.335], [6.564, 5.387, 3.651], [6.894, 8.494, 8.317], [2.321, 9.496, 5.813], [2.084, 8.31, 9.585], [7.465, 9.686, 5.362], [7.75, 1.535, 9.874], [8.567, 8.033, 11.07], [1.063, 5.188, 9.634], [4.575, 1.688, 8.386], [7.419, 1.957, 1.476], [3.456, 4.018, 6.563], [6.847, 6.839, 6.323], [8.971, 4.471, 9.693], [6.591, 6.12, 9.666]], "O": [[8.926, 2.793, 9.838], [4.116, 0.411, 1.752], [10.229, 7.461, 0.38], [9.125, 1.591, 1.919], [0.897, 5.873, 1.43], [6.846, 8.577, 6.512], [4.283, 0.31, 9.391], [4.003, 10.026, 5.718], [5.707, 9.712, 8.684], [8.608, 9.106, 8.19], [1.523, 10.662, 6.753], [5.085, 4.628, 2.946], [8.543, 0.156, 9.112], [0.908, 1.323, 8.447], [5.987, 6.089, 5.09], [7.758, 4.189, 4.095], [2.243, 7.246, 3.228], [2.213, 2.754, 6.802], [5.829, 9.625, 2.265], [6.117, 1.659, 2.749], [9.609, 5.176, 1.67], [0.589, 8.726, 2.093], [7.572, 8.666, 3.972], [10.772, 0.981, 6.283], [7.336, 3.394, 6.586], [10.83, 5.137, 10.584], [6.279, 6.765, 8.015], [3.032, 9.182, 1.93], [8.12, 5.642, 10.902], [1.831, 9.517, 4.119], [4.565, 9.67, 10.909], [7.144, 4.558, 8.93], [8.084, 8.57, 1.32], [3.323, 7.36, 10.381], [7.24, 7.781, 9.983], [7.013, 1.073, 0.081], [8.642, 6.43, 6.33], [9.707, 5.265, 8.271], [1.014, 9.088, 10.61], [4.867, 3.622, 7.58], [4.28, 0.761, 4.253], [1.289, 6.768, 8.715], [2.562, 4.656, 3.126], [7.164, 6.091, 2.176], [8.895, 10.581, 5.675], [0.931, 3.753, 8.695], [3.937, 3.652, 4.941], [10.365, 10.703, 1.313], [6.269, 11.017, 5.324], [1.886, 7.962, 6.44], [3.067, 2.45, 9.065], [9.724, 4.22, 5.957], [3.737, 2.564, 2.719], [8.785, 1.941, 4.96], [6.356, 2.055, 8.723], [10.333, 0.284, 3.676], [2.548, 5.448, 6.805], [3.547, 6.075, 1.204], [3.23, 9.385, 8.79], [4.583, 1.015, 6.71], [8.187, 10.761, 2.647], [10.706, 10.442, 8.369], [9.565, 9.466, 10.398], [2.625, 4.993, 10.443], [11.179, 6.151, 6.499], [7.406, 3.645, 1.204], [5.103, 5.637, 10.556]], "P": [[4.822, 0.029, 5.591], [1.899, 8.752, 2.824], [9.774, 5.539, 6.777], [9.326, 10.14, 9.008], [3.68, 6.004, 10.901], [3.892, 3.934, 3.479], [4.673, 1.281, 2.828], [4.449, 10.072, 9.445], [9.536, 0.189, 2.33], [1.788, 2.573, 8.26]], "Si": [[2.274, 5.986, 2.216], [6.47, 3.497, 7.916], [8.007, 5.098, 1.263], [8.367, 3.437, 5.334], [7.365, 9.285, 2.52], [10.681, 5.932, 0.757], [9.66, 0.606, 5.173], [0.34, 0.185, 7.408], [1.453, 6.579, 7.037]]}}, "run_times": ["melt and quench on the learned potential PET-MAD-S 1.6 (with VASP's single points, to correct its pressure), 6 runs (99 to 102 atoms): 2,690 to 3,751 s each on 4 vCPUs (Intel Xeon).", "r²SCAN+rVV10 relaxation in VASP, 6 runs (99 to 102 atoms): 267 to 407 s each on 16 vCPUs (AMD EPYC, Intel Xeon).", "r²SCAN response to a field in VASP, 4 runs (99 to 102 atoms): 607 to 1,453 s each on 16 vCPUs (AMD EPYC, Intel Xeon).", "r²SCAN response to a field in VASP (again, by damped steps, as the Born charges had missed their sum rule), 4 runs (99 to 102 atoms): 1,517 to 3,024 s each on 16 vCPUs (AMD EPYC).", "r²SCAN+rVV10 force constants in VASP, 4 runs (99 to 102 atoms): 483 to 672 s each on 16 vCPUs (AMD EPYC, Intel Xeon).", "r²SCAN+rVV10 elastic constants in VASP, 5 runs (99 to 102 atoms): 871 to 1,431 s each on 16 vCPUs (AMD EPYC).", "HSE06 levels in VASP, 4 runs (99 to 102 atoms): 114 to 168 s each on 16 vCPUs (AMD EPYC, Intel Xeon).", "r²SCAN optical spectrum in VASP, 4 runs (99 to 102 atoms): 436 to 849 s each on 16 vCPUs (AMD EPYC, Intel Xeon).", "r²SCAN+rVV10 elastic constants in VASP, with no result: 1,143 s on 16 vCPUs (AMD EPYC)."]}